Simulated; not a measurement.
{"formula": "Zn2Sn", "space_group": "Cmcm", "property": "Mössbauer parameters", "of": {"nucleus": "119Sn"}, "method": {"name": "r²SCAN", "program": "dft", "known_error": "In our tests its isomer shifts missed 27 measured ones by 0.12 mm/s on average, and its splittings were typically a quarter off, and too large for tin(II)."}, "notes": ["The parameters are for atoms at rest. Velocities are for the γ ray of 23.87 keV. The splitting has the sign of eQVzz, for the excited level's tabulated quadrupole moment Q of −132 mb (Stone, IAEA, INDC(NDS)-0833, 2021).", "The isomer shift is against CaSnO₃ or SnO₂, from the density at the nucleus by a straight line that is fitted to the measured shifts of 27 sites. How well it ranks similar crystals hasn't been tested.", "Spin–orbit coupling is left out, which can move the gradients at and beside Sn. In our tests it moved some heavy elements' by next to nothing, and Bi's in Bi₂Se₃ by over half.", "The remaining notes are on the crystal's structure and ground state.", "r²SCAN puts grey tin, the reference for Sn, about 0.1 eV per atom too far below white tin, the metal (against the real difference in Mehl et al., arXiv:2010.07168). So a metal's formation energy can be about 0.1 eV too high for each Sn atom, as our fit to measured intermetallics also finds, with a wide scatter. That changes its energy above the hull only where elemental Sn is a competing phase."], "values": {"sites": {"Sn": {"isomer_shift_mm_per_s": 2.54, "quadrupole_splitting_mm_per_s": 0.64, "Vzz_1e21_V_per_m2": -7.49, "asymmetry": 0.46, "Vzz_axis": "along c"}}}, "structure": {"cell": {"a": 3.274, "b": 12.55, "c": 5.458}, "sites": [["Zn", "4a", 0, 0, 0], ["Zn", "4c", 0, 0.3716, 0.25], ["Sn", "4c", 0, 0.6748, 0.25]], "relaxed_in": "r²SCAN", "starting_structure": "a calculated one from the Alexandria database"}, "ground_state": {"method": "r²SCAN", "program": "dft", "energy_above_hull_meV_per_atom": 124, "magnetic_order": "none"}, "notes_on_the_results": {"notes": ["By Löwdin's projections, Sn's valence shell holds 1.79 s and 3.15 p electrons, of which the p orbital along the axis of Vzz holds 1.12 electrons, and the two across it 1.02 each on average. These counts move charge from anions to cations, so they compare only between sites with like neighbours, and to about 0.03 electron. In our tests an imbalance of under 0.2 electron followed the gradient poorly. In a few test crystals an s electron was worth about +3.6 mm/s of shift, and a p electron −0.4."]}, "run_times": {"this_property": ["r²SCAN single point with electric field gradients (6 atoms, 3,840 k-points): 13 s on 16 vCPUs (AMD EPYC).", "r²SCAN single point with electric field gradients (6 atoms, 1,728 k-points): 27 s on 4 vCPUs (AMD EPYC).", "r²SCAN single point (6 atoms, 756 k-points): 13 s on 4 vCPUs (AMD EPYC).", "Together these used 6.1 vCPU-minutes."]}}